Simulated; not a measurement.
{"formula": "MgGeO3", "space_group": "C2/c", "property": "point defect", "of": {"defect": "Mg vacancy", "site": ["Mg", "4e", 0, 0.7305, 0.25]}, "method": {"name": "r²SCAN supercell at one k-point, searched from several starting structures in PBEsol, corrected for its size, and set against HSE06's band edges", "program": "VASP 6.6.1, with our DFT code for the band edges and the permittivity, and pydefect 0.10.1 for the correction", "known_error": "This sort of defect wasn't checked systematically, but donors' levels deeper than 0.1 eV were 0.4 eV from measured ones on average, and anion vacancies' 0.6 eV, and localised holes were up to 0.8 eV too deep; formation energies were 0.5 eV off for Schottky and Frenkel pairs, nearly all in halides, and a like calculation of neutral oxygen vacancies was 0.8 eV off."}, "notes": ["Each charge's spin was chosen at a k-point that splits degenerate levels, and in PBEsol unless another came close there, so a higher one may be the true one. Only the nearest neighbours are listed, so longer bonds may be left out. HSE06 often makes so wide a gap too narrow, by a few tenths of an eV or, in the widest, by over 2 eV, so levels may lie further from one edge or both than is given, and one just inside the true gap may be missed. The edges' error also passes into the formation energies of charged states, and of those with a shallow or localised carrier.", "The remaining notes are on the crystal's structure and ground state.", "The gap in r²SCAN is typically 20 to 30% too narrow, by our tests."], "caution": "Some of these results are doubtful; see the notes after them.", "values": {"host_band_gap_eV": 4.59, "stable_charges": [0, -1, -2], "further_charges_may_be_stable": true, "transition_levels": [{"charges": "0/-1", "above_valence_band_eV": null, "below_conduction_band_eV": null}, {"charges": "-1/-2", "above_valence_band_eV": 2.2, "below_conduction_band_eV": 2.39, "kind": "hole localised at the defect"}], "formation_energy_with_fermi_level_at_valence_band_top_eV": {"+2": 5.2, "+1": 5.65, "0": 5.03, "-1": 5.69, "-2": 7.89}, "formation_energy_with_fermi_level_in_mid_gap_eV": 3.3, "growth_for_these_energies": {"favours_the_defect": "most", "chemical_potentials_from_elements_at_0_K_eV": {"Mg": -5.2}, "in_equilibrium_with": ["O₂ gas at 1000 K and 1 bar", "solid GeO₂ from the Materials Project"]}, "opposite_growth": {"chemical_potentials_from_elements_at_0_K_eV": {"Mg": -3.45}, "in_equilibrium_with": ["elemental Ge", "solid Mg₂GeO₄ from the Materials Project"], "adds_to_formation_energy_eV": 1.75}, "unpaired_electrons": {"0": 2, "-1": 1, "-2": 0}, "capture_of_a_carrier": {"charge_before": -1, "captures": "electron", "zero_phonon_line_eV": 2.39, "relaxation_energy_eV": 1.12, "mean_phonon_energy_meV": 69, "huang_rhys_factor": 16.1, "classical_barrier_to_nonradiative_capture_eV": 0.36, "emission_peak_if_radiative_eV": 1.27, "emission_width_at_300_K_eV": 0.7}}, "structure": {"cell": {"a": 9.604, "b": 8.931, "c": 5.163, "beta": 100.84}, "sites": [["Mg", "4e", 0, 0.0926, 0.25], ["Mg", "4e", 0, 0.7305, 0.25], ["Ge", "8f", 0.1997, 0.4052, 0.29], ["O", "8f", 0.116, 0.0904, 0.6309], ["O", "8f", 0.1172, 0.2566, 0.1182], ["O", "8f", 0.1389, 0.4302, 0.5981]], "relaxed_in": "r²SCAN", "starting_structure": "a measured one from the Crystallography Open Database"}, "ground_state": {"method": "r²SCAN", "program": "our DFT code", "energy_above_hull_meV_per_atom": 0, "magnetic_order": "none"}, "notes_on_the_results": {"notes": ["Charges from +4 to −2 were calculated, in a supercell of 80 atoms whose images lie 10.0 Å apart. There, at one mean-value k-point, away from Γ, VASP relaxed 42 defect structures with PBEsol, and then, with r²SCAN, the best at each charge that the defect held. A relaxation stops, often at its first step in the second functional, once it is predicted to gain under 4 meV more in the first or 8 meV in the second, and that gain is counted. One that runs out of steps may have up to 50 meV left. The size correction (after Kumagai and Oba) uses a static permittivity of 7.5 to 9.0 by axis. Of two sites it is on the one that is lowest at a charge of −2, by 0.24 eV in PBEsol. Its other charges were started only there, and on another site its levels may differ.", "Aligned by the mean electrostatic potential, HSE06's valence-band top lies 0.84 eV below r²SCAN's, and its conduction-band bottom 0.30 eV above r²SCAN's, whose gap is 3.45 eV with the supercell's settings. Unless it is said below, a deep level stays put while those edges move, so its depth changes by that edge's shift.", "The level (0/−1) isn't settled, since if the localised hole comes out too deep, it comes out too near the valence band. The crossing (0/−2) doesn't depend on that, and lies 1.43 eV above the valence-band top. At the level (−1/−2) the hole is localised on a single O (one with 1 Ge and 1 Mg neighbours). Its energy is taken from the orbital that it empties, in the distorted cell with that orbital filled, since r²SCAN would spread it out, and moves with the valence-band top from r²SCAN to HSE06. No positive state was found to be stable in the gap (though the crossing (+2/0) lies only 0.08 eV inside the valence band).", "At a charge of −2, its 6 nearest O (at first 2.02 to 2.20 Å away) move about 0.15 Å outwards. At a charge of 0, with two unpaired electrons and 69% of the atoms' spin on two O, its 6 nearest O (at first 2.02 to 2.20 Å away) move about 0.1 Å outwards. At a charge of −1 the defect has the localised hole. 83% of its orbital is on one O. The O's bond to Ge, of 1.69 Å, lengthens by 0.10 Å, and its bond to Mg, of 1.95 Å, lengthens by 0.14 Å.", "At a charge of +2 it or the atoms near it can rearrange, but the best such structure that was found misses being stable by 0.17 eV where it comes nearest: one O atom nearby moves 1.8 Å, into the empty site, and then has 2 O at 1.51 Å.", "At a charge of −1 the defect can capture an electron from the conduction-band bottom, which frees 2.39 eV. The atoms then move, by 1.9 amu^½ Å in mass-weighted distance, and give 1.12 eV to phonons, so the emission peaks at 1.27 eV. Of that relaxation, 0.35 eV is the correction for the cell's size, mostly for the ions' polarisation beyond it. The motion and its forces are only those within the cell. By the forces that set off that motion, the phonons' mean energy is 69 meV, and so the Huang–Rhys factor is 16. That makes the band 0.66 eV wide at half its height in the cold, and 0.70 eV at 300 K. The two states' parabolas cross 0.36 eV up, which is the classical barrier to capture without light. Any error in HSE06's gap passes into these energies. Stiff modes rule the phonons' mean energy, so the Huang–Rhys factor is a lower bound. In our tests in GaN, this method's emission peaks were 0.15 to 0.9 eV too low.", "At a charge of +3 at least one starting structure didn't settle, or rearranged the whole cell, and is left out. At a charge of 0 or above, the vacancy's holes can bond the anions around it in many ways. So further starting structures brought those anions together, or moved one towards the empty site. The most promising new structures, if any, were also relaxed in r²SCAN, and count where it finds them clearly lower. A still lower one isn't ruled out.", "With the Fermi level at the valence-band top, Ge on Mg's site and a distant vacancy of Ge together cost 4.0 eV less, so there this vacancy may turn into such a pair. By this method a hole also traps itself in the perfect crystal, by 0.70 eV, so no more than the rest of its depth binds it to the defect.", "These numbers aren't settled, and are only for information. Counted from the valence-band top, the runs put the level (0/−1) at 0.66 eV.", "O₂ is taken as no richer than at 1000 K and 1 bar, and all else is at 0 K. With the Fermi level less than 0.65 eV below the conduction-band bottom its energy is below zero, so it would form until it had pushed the Fermi level back."]}, "run_times": {"this_property": ["Our DFT code, r²SCAN single point (20 atoms, 48 k-points): 9 s on 4 vCPUs (AMD EPYC).", "Our DFT code, HSE06 single point with band energies (20 atoms, 30 k-points, bands at 1 k-point): 48 s on 16 vCPUs (AMD EPYC).", "Our DFT code, r²SCAN single point with band energies (20 atoms, 90 k-points, bands at 4 k-points): 15 s on 4 vCPUs (AMD EPYC).", "Our DFT code, r²SCAN DFPT Γ-point phonons, permittivity and Born charges with their ground state (20 atoms, 48 k-points, further k-points of its own for the field's response): 42 s on 16 vCPUs (AMD EPYC).", "pydefect, finite-size charge corrections, 42 runs: 2 to 4 s each on 4 vCPUs, summing to 1.7 min.", "Its runs, timed or not, include those on the perfect crystal, and any on an element, but not those behind its hull of competing phases."]}}